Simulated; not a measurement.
{"formula": "Y3Pd3Ag2", "space_group": "P6_3/mcm", "property": "optical response and colour of a metal", "method": {"name": "r²SCAN", "program": "dft", "known_error": "In our tests on 21 metals, its reflectance near 633 nm missed the measured one by 4 percentage points in the median, but by 19 to 28 in copper, TiN and AuAl₂, and in an earlier test by 38 in VN."}, "notes": ["The spectrum is that of independent particles, without local fields or spin–orbit coupling. The free electrons' damping isn't calculated, but taken as 0.1 eV. The transitions between bands are smeared by 0.1 eV, and their lifetimes, which would smooth peaks and dips, are left out.", "A reflectance is a flat surface's at normal incidence, and the colour is that of its mirror reflection in daylight. They and ε are means over polarisations. The film is free-standing and has that mean ε, and the sunlight is AM1.5G. The sphere is far smaller than the wavelength, and a value for a range is a mean over photon energy. The dip is the lowest clear local minimum from 390 to 750 nm, and its place is only rough.", "r²SCAN puts the filled d bands of Ag too high, so any transitions from them begin too low, in a true metal by some tenths of an eV.", "The lowest plasmon is taken as the first energy at which ε₁ rises through zero with an ε₂ under 2, or under 5 if that zero is sharp. The strongest peak of energy loss can lie far higher. Over 8 eV ε₁ often grazes zero, so the plasmon can be many eV wide, and another zero could have counted. Its energy hasn't been tested against measurement."], "structure": {"cell": {"a": 8.403, "c": 5.625}, "sites": [["Y", "6g", 0.2833, 0, 0.25], ["Pd", "6g", 0.62, 0, 0.25], ["Ag", "4d", "1/3", "2/3", 0]], "relaxed_in": "r²SCAN", "starting_structure": "a calculated one from the Alexandria database"}, "values": {"unscreened_plasma_energy_of_free_electrons_eV": 3.47, "least_unscreened_plasma_energy_over_polarisations_eV": 3.05, "polarisation_of_plasmon_and_onset": "along c", "lowest_plasmon_eV": 9.3, "interband_onset_eV": null, "reflectance_percent": {"450 nm": 31, "550 nm": 55, "633 nm": 64, "650 nm": 65}, "permittivity_at_633_nm": {"ε1": -8.2, "ε2": 11}, "dip_in_reflectance": {"wavelength_nm": 460, "reflectance_percent": 31}, "interband_ε2": {"0.5 eV": 63, "0.75 eV": 66, "1 eV": 49, "1.25 eV": 28, "1.5 eV": 19, "2 eV": 10, "3 eV": 8.9, "5 eV": 5.0}, "plasmonic_quality_−ε1/ε2_at_633_nm": 0.77, "colour_CIELAB": {"L*": 79, "a*": 2, "b*": 24, "C*": 25}, "sunlight_absorbed_by_an_opaque_piece_percent": 38, "daylight_through_a_10_nm_film_percent": 45, "width_of_hyperbolic_range_eV": 0.0, "absorption_of_a_small_sphere_in_water_um2_per_um3": {"400 to 700 nm": 26, "700 to 1350 nm": 4.9}, "mean_interband_ε2_from_800_to_2500_nm": 45}, "ground_state": {"method": "r²SCAN", "program": "dft", "energy_above_hull_meV_per_atom": 91, "magnetic_order": "none"}, "notes_on_the_results": {"notes": ["The free electrons' plasma energy is 3.47 eV (3.0 across c and 4.2 along c). The plasmon is given for light polarised along c, where the crystal conducts best. That polarisation's ε₁ first rises through zero at 2.67 eV, but with an ε₂ of 8.4 that is too damped to count as a plasmon. The lowest zero that is sharp, or has little loss, is the plasmon at 9.30 eV.", "Up to 8 eV, the mean ε₂ of the transitions between bands has a local peak of 11 at 3.3 eV. For light polarised along c, the ε₂ of the transitions between bands is already over 1 at 0.3 eV, the lowest energy that is looked at, so no onset is given. A clear window, in which it stays under 1 just above the plasmon, is looked for only where the plasmon lies under 5 eV.", "At 633 nm, depending on the polarisation, it reflects 67% across c and 59% along c, a contrast of 7 points by the unrounded values.", "Between 0.5 and 5 eV, a small sphere of it in water absorbs with its most prominent peak at 2.45 eV, where its cross-section for each volume is 41 μm² per μm³ and ε is −1.8 + 5.4i for the polarisation that absorbs most. By 5 eV that cross-section has risen further, to 85. The sphere's plasmon needs ε₁ near −3.5 and a small ε₂.", "From 2.90 eV to 3.61 eV, ε₁ is negative for one polarisation and positive for another, and that is the widest of several such stretches. But to count as hyperbolic it has to be larger in size than ε₂ in both, and no such range is 0.05 eV wide. Within that stretch it comes nearest at 3.25 eV, where ε is 3.0 + 11i across c and −2.9 + 11i along c."]}, "run_times": {"this_property": ["r²SCAN single point with independent-particle optics (16 atoms, 200 k-points, 286 bands, k·p interpolation between the k-points): 2.2 min on 4 vCPUs (AMD EPYC)."]}}